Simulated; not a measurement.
{"formula": "Cu3CoF8", "space_group": "P1", "property": "piezoelectric response", "method": {"name": "r²SCAN+U (U = 2.3 eV on Co), from the Berry phases and stresses of strained cells, the Born charges and the vibrations at Γ, at 0 K, with those charges from Berry phases, and with the electronic permittivity in HSE06, in its magnetic order", "program": "dft", "known_error": "In our tests of r²SCAN on three crystals like wurtzite, d₃₃ was 2 to 20% from the measured one, and a soft crystal's coefficients, or those whose electrons' and atoms' parts largely cancel, can be much further off; none of those tests was on a magnet."}, "notes": ["Perturbation theory here doesn't take r²SCAN with spin, so the electronic permittivity, on which k² and g rest in part, is HSE06's. In our tests HSE06's electronic permittivity was 5% below the measured one in MnO, and 7 to 25% below PBEsol+U's in four oxides.", "The coefficients are the independent ones of one domain, in Voigt's notation, with x along a and y in the plane of a and b. e is for a held strain, and d for a free crystal. Both change sign in the inverted crystal.", "The remaining notes are on the crystal's structure and ground state.", "r²SCAN+U can choose the wrong magnetic order, or give one to a crystal that really has none.", "With a U, an order of the d orbitals can distort a crystal far more than it really does."], "caution": "Some of these results are doubtful; see the notes after them.", "structure": {"cell": {"a": 3.916, "b": 6.518, "c": 6.606, "alpha": 71.36, "beta": 89.51, "gamma": 78.87}, "sites": [["Cu", "1a", 0, 0, 0], ["Cu", "1a", 0.061, 0.8112, 0.5921], ["Cu", "1a", 0.3769, 0.4096, 0.0059], ["Co", "1a", 0.4433, 0.2155, 0.5973], ["F", "1a", 0.0574, 0.8351, 0.31], ["F", "1a", 0.0843, 0.746, 0.9046], ["F", "1a", 0.3471, 0.4775, 0.7064], ["F", "1a", 0.3845, 0.3713, 0.2899], ["F", "1a", 0.4858, 0.0516, 0.9376], ["F", "1a", 0.5456, 0.8961, 0.5792], ["F", "1a", 0.9001, 0.2917, 0.0245], ["F", "1a", 0.9556, 0.1669, 0.6333]], "relaxed_in": "r²SCAN+U (U = 2.3 eV on Co)", "starting_structure": "a calculated one from the Alexandria database"}, "values": {"largest_longitudinal_e_C_per_m2": 0.25, "largest_longitudinal_d_pC_per_N": null, "largest_shear_d_pC_per_N": null, "size_of_hydrostatic_d_pC_per_N": null, "largest_longitudinal_g_mV_m_per_N": null, "largest_thickness_coupling_k2_percent": null, "largest_shear_thickness_coupling_k2_percent": null, "largest_clamped_film_e31f_C_per_m2": 0.41, "largest_harvesting_figure_GPa": 2.5, "e_C_per_m2": {"e11": -0.08, "e12": -0.07, "e13": -0.03, "e14": 0.03, "e15": -0.13, "e16": -0.03, "e21": -0.4, "e22": -0.13, "e23": -0.07, "e24": 0.05, "e25": 0.01, "e26": 0.02, "e31": 0.12, "e32": 0.01, "e33": -0.24, "e34": -0.04, "e35": 0.0, "e36": -0.01}, "d_pC_per_N": null}, "ground_state": {"method": "r²SCAN+U", "program": "dft", "energy_above_hull_meV_per_atom": 90, "magnetic_order": "antiferromagnetic"}, "notes_on_the_results": {"notes": ["Elastic constants, with the atoms free and no field: C₁₁ = 112, C₁₂ = 41.8, C₁₃ = 54.0, C₂₂ = 91.4, C₂₃ = 33.0, C₃₃ = 147, C₄₄ = 13.0, C₅₅ = 11.1 and C₆₆ = 13.8 GPa, among others.", "The longitudinal e is largest in size along (x, y, z) = (0.81, 0.59, 0.05), at −0.25 C/m². Of that, +0.03 comes from the electrons with the atoms held, and −0.28 from the atoms' shifts, to which the vibration at 67 cm⁻¹ (64% Cu and 35% F, by kinetic energy) gives −0.29.", "The coupling k² of a plate's longitudinal thickness vibration is too unsure to count as a result, since a strain or a vibration is so soft that a small error in its stiffness would change it by more than a quarter. A shear thickness vibration's k² is too unsure to count as a result, since a small error in the forces would change it by more than a quarter.", "In a film that its substrate holds in the plane, the transverse coefficient e₃₁,f, which is the charge on its faces for a stretch in the plane, is up to 0.41 C/m² in size, with the film's normal along (x, y, z) = (0.05, 1.00, 0.00). With that normal, e₃₁,f is −0.41 C/m² for a stretch along (x, y, z) = (0.99, −0.05, −0.10), against −0.08 for one across that. Of the −0.41, +0.04 comes from the electrons with the atoms held, and −0.45 from the atoms' shifts. The harvesting figure e₃₁,f²/ε is up to 2.5 GPa, with the normal along (x, y, z) = (0.04, 1.00, −0.03), where the film's relative permittivity is 7.7.", "The strain coefficients d are too unsure to count one by one, since together they would change by more than a quarter with C₁₁, C₂₂, … C₆₆ each 1 GPa stiffer and the vibrations stiffer by their likely error. Most of that change comes from the vibrations, the lowest of which is at 67 cm⁻¹. So stiffened, the largest longitudinal d would be 6.1 pC/N, a plate's largest voltage coefficient g would be 86.9 mV m/N and the largest shear coefficient would be 11.3 pC/N. The hydrostatic coefficient is too unsure to count as a result, since a small error in the forces would change it by more than a quarter.", "Those oversensitive figures came out as follows: the longitudinal k² 2.4%, the shear k² 3.7%, the largest longitudinal d 12.5 pC/N, a plate's largest g 173.2 mV m/N, the largest shear coefficient 18.5 pC/N and the hydrostatic coefficient 8.8 pC/N.", "For comparison, the crystal was relaxed again and calculated wholly in PBEsol, with a U of 3.32 eV on Co and 7 eV on Cu. Its volume there is 2.2% larger. Its gap on the k-mesh is then 1.36 eV. That gives a largest longitudinal e of 0.27 C/m² and d of 9.0 pC/N. That relaxation, and any run in PBEsol with phonons or Berry phases, count in this record's times, but not in its values.", "The remaining notes are on the crystal's structure and ground state.", "The crystal's relaxation began in space group Cm with 12 atoms in the primitive cell, and didn't keep that symmetry.", "The crystal has moments on Cu, which has no U, and in our tests on such compounds the gap in r²SCAN+U was typically a third of HSE06's."]}, "run_times": {"this_property": ["r²SCAN+U finite-difference Γ-point phonons with their ground state (24 atoms, 80 k-points, spin-polarised): 34 min on 16 vCPUs (AMD EPYC).", "r²SCAN+U single point with Berry-phase polarisation, 86 runs (24 atoms, spin-polarised): from 53 s to 4.4 min (both of those: 150 k-points) on 16 vCPUs, summing to 2.6 h.", "HSE06 single point (24 atoms, 36 k-points, spin-polarised): 24 min on 16 vCPUs (AMD EPYC).", "HSE06 DFPT permittivity and Born charges with their ground state (24 atoms, 36 k-points, further k-points of its own for the field's response, spin-polarised): 43 min on 32 vCPUs (Intel Xeon).", "PBEsol+U single point, 3 runs (24 atoms, spin-polarised): from 13 s (36 k-points) to 37 s (150 k-points) on 16 vCPUs, summing to 70 s.", "PBEsol+U single point, 2 runs (24 atoms, 3×3×3 k-mesh, spin-polarised, light settings): 36 to 38 s each on 4 vCPUs (Intel Xeon).", "PBEsol+U search for the lowest filling of the orbitals, 2 runs (24 atoms, spin-polarised, light settings): 41 s (8 k-points) and 3.4 min (12 k-points) on 4 vCPUs (Intel Xeon).", "PBEsol+U relaxation, 2 runs (24 atoms, 36 k-points, spin-polarised): 19 s (2 steps) and 32 s (10 steps) on 16 vCPUs (AMD EPYC).", "PBEsol+U single point with band energies, 2 runs (24 atoms, 150 k-points, spin-polarised): 33 s (bands at 7 k-points) and 2.8 min (bands at 125 k-points) on 16 vCPUs.", "PBEsol+U DFPT Γ-point phonons, permittivity and Born charges with their ground state (24 atoms, 80 k-points, 96-point k-mesh for the field's response in a reduced basis, spin-polarised): 6.3 h on 16 vCPUs (AMD EPYC).", "PBEsol+U single point with Berry-phase polarisation, 13 runs (24 atoms, 5×5×5 k-mesh, spin-polarised): 31 s to 2.4 min each on 16 vCPUs, summing to 11 min.", "Together these used 185 vCPU-hours."]}}